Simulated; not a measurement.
{"formula": "Sr2Cu3Ga2", "space_group": "C2/m", "property": "plasma frequency and Fermi velocity", "method": {"name": "r²SCAN", "program": "The DFT code and BoltzTraP2 26.3.1", "known_error": "In our tests on 28 metals, its plasma frequencies missed the measured ones by 13% in the median and were mostly too high, most of all in the magnets Fe and FeSn, at 1.7 and 2.6 times the measured."}, "notes": ["BoltzTraP2 interpolated the bands from 1016 irreducible k-points. The sums over the Fermi surface are at 300 K, without spin–orbit coupling. The plasma frequency is Drude's, unscreened. All electrons are taken to have one mean free path λ, which isn't calculated. Correlations that make electrons heavier are left out."], "values": {"plasma_frequency_eV": 3.92, "rms_fermi_velocity_1e5_m_per_s": 5.0, "resistivity_times_mean_free_path_1e-16_ohm_m2": 18.6, "lowest_plasma_frequency_eV": 2.35, "highest_plasma_frequency_eV": 5.43, "resistivity_times_mean_free_path_along_best_axis_1e-16_ohm_m2": 11.0, "resistivity_times_mean_free_path_along_worst_axis_1e-16_ohm_m2": 38.2}, "structure": {"cell": {"a": 11.492, "b": 4.08, "c": 7.242, "beta": 119.98}, "sites": [["Sr", "4i", 0.3703, 0, 0.2451], ["Cu", "2a", 0, 0, 0], ["Cu", "4i", 0.163, 0, 0.4146], ["Ga", "4i", 0.3617, 0, 0.789]], "relaxed_in": "r²SCAN", "starting_structure": "a calculated one from the Alexandria database"}, "ground_state": {"method": "r²SCAN", "program": "dft", "energy_above_hull_meV_per_atom": 94, "magnetic_order": "none"}, "notes_on_the_results": {"notes": ["The plasma frequency is 5.43 eV along b, 3.33 at 25° from the normal to the ab plane and 2.35 at 3° from [10−1], with a root mean square of 3.92. On their own k-mesh, these sums have 0.49 states per eV and atom at the Fermi level.", "The resistivity times λ is 11.0 × 10⁻¹⁶ Ω m² along b, 22.7 at 23° from the normal to the ab plane and 38.2 along [10−1], with a harmonic mean of 18.6."]}, "run_times": {"this_property": ["r²SCAN single point with band energies, 5 runs (7 atoms, 320 k-points): from 9 s (bands at 144 k-points) to 20 s (bands at 1,016 k-points) on 16 vCPUs (AMD EPYC), summing to 70 s.", "BoltzTraP2, band interpolation and Boltzmann transport, 3 runs (7 atoms, 5 bands): from 7 s (418 irreducible k-points) to 12 s (1,016 irreducible k-points) on 4 vCPUs (AMD EPYC), summing to 27 s.", "Together these used 20 vCPU-minutes."]}}